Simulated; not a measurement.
{"formula": "Pd3BiAs", "space_group": "Immm", "property": "optical response and colour of a metal", "method": {"name": "r²SCAN", "program": "dft", "known_error": "In our tests on 21 metals, its reflectance near 633 nm missed the measured one by 4 percentage points in the median, but by 19 to 28 in copper, TiN and AuAl₂, and in an earlier test by 38 in VN."}, "notes": ["The spectrum is that of independent particles, without local fields or spin–orbit coupling. The free electrons' damping isn't calculated, but taken as 0.1 eV. The transitions between bands are smeared by 0.1 eV, and their lifetimes, which would smooth peaks and dips, are left out.", "A reflectance is a flat surface's at normal incidence, and the colour is that of its mirror reflection in daylight. They and ε are means over polarisations. The film is free-standing and has that mean ε, and the sunlight is AM1.5G. The sphere is far smaller than the wavelength, and a value for a range is a mean over photon energy.", "The lowest plasmon is taken as the first energy at which ε₁ rises through zero with an ε₂ under 2, or under 5 if that zero is sharp. The strongest peak of energy loss can lie far higher. Over 8 eV ε₁ often grazes zero, so the plasmon can be many eV wide, and another zero could have counted. Its energy hasn't been tested against measurement."], "values": {"unscreened_plasma_energy_of_free_electrons_eV": 4.3, "least_unscreened_plasma_energy_over_polarisations_eV": 4.02, "polarisation_of_plasmon_and_onset": "along a", "lowest_plasmon_eV": 16.34, "interband_onset_eV": null, "reflectance_percent": {"450 nm": 54, "550 nm": 57, "633 nm": 61, "650 nm": 62}, "permittivity_at_633_nm": {"ε1": -7.2, "ε2": 17}, "interband_ε2": {"0.5 eV": 114, "0.75 eV": 66, "1 eV": 40, "1.25 eV": 33, "1.5 eV": 25, "2 eV": 17, "3 eV": 12, "5 eV": 6.8}, "plasmonic_quality_−ε1/ε2_at_633_nm": 0.42, "colour_CIELAB": {"L*": 80, "a*": 2, "b*": 3, "C*": 4}, "sunlight_absorbed_by_an_opaque_piece_percent": 35, "daylight_through_a_10_nm_film_percent": 27, "width_of_hyperbolic_range_eV": 0.0, "absorption_of_a_small_sphere_in_water_um2_per_um3": {"400 to 700 nm": 18, "700 to 1350 nm": 4.5}, "mean_interband_ε2_from_800_to_2500_nm": 50}, "structure": {"cell": {"a": 3.674, "b": 7.326, "c": 13.906}, "sites": [["Pd", "4i", 0, 0, 0.1329], ["Pd", "8l", 0, 0.1996, 0.3325], ["Bi", "4g", 0, 0.2803, 0], ["As", "4j", 0.5, 0, 0.2612]], "relaxed_in": "r²SCAN", "starting_structure": "a calculated one from the Alexandria database"}, "ground_state": {"method": "r²SCAN", "program": "dft", "energy_above_hull_meV_per_atom": 50, "magnetic_order": "none"}, "notes_on_the_results": {"notes": ["The free electrons' plasma energy is 4.30 eV (4.7 along a, 4.0 along b and 4.2 along c). The plasmon is given for light polarised along a, where the crystal conducts best. That polarisation's ε₁ first rises through zero at 8.07 eV, but with an ε₂ of 3.2 that is too damped to count as a plasmon. With such a loss a zero counts only if its width is under a fifth of its energy, and this one's width is 5.12 eV. The lowest zero that is sharp, or has little loss, is the plasmon at 16.34 eV.", "For light polarised along a, the ε₂ of the transitions between bands is already over 1 at 0.3 eV, the lowest energy that is looked at, so no onset is given. A clear window, in which it stays under 1 just above the plasmon, is looked for only where the plasmon lies under 5 eV.", "At 633 nm, depending on the polarisation, it reflects 61% along a, 58% along b and 64% along c, a contrast of 6 points.", "The absorption of a small sphere of it in water has no strong, clear peak between 0.5 and 5 eV, but rises to 74 μm² per μm³ by 5 eV. The sphere's plasmon needs ε₁ near −3.5 and a small ε₂.", "From 7.69 eV to 8 eV, the highest that is looked at, ε₁ is negative for one polarisation and positive for another. But to count as hyperbolic it has to be larger in size than ε₂ in both, and no such range is 0.05 eV wide. Within that stretch it comes nearest at 7.92 eV, where ε is −0.16 + 3.3i along a, 0.32 + 3.4i along b and −0.60 + 3.2i along c."]}, "run_times": {"this_property": ["r²SCAN single point with independent-particle optics (10 atoms, 432 k-points, 171 bands, k·p interpolation between the k-points): 3.3 min on 4 vCPUs (AMD EPYC)."]}}